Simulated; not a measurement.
{"formula": "La4N2Te2Se", "space_group": "C2/m", "property": "large polarons", "method": {"name": "r²SCAN+rVV10, by Fröhlich's model and Feynman's solution of it, from the band masses, the Born charges and the vibrations at Γ, with the response to a field in r²SCAN", "program": "dft", "known_error": "In our tests on six simple semiconductors and halides, the electrons' coupling lay within 20% of the value that follows from measurements in five (listed by Devreese, arXiv:cond-mat/0004497) and was half of it in CuCl (whose measured phonon we took from memory), and holes, edges of d or f bands and compounds of Pb, Bi or Po weren't tested."}, "notes": ["Spin–orbit coupling is left out. Where an edge is made of the levels of Te or Se, other than s levels, it can change that carrier's mass severalfold, and the other values change with the mass.", "Masses are in electron masses, at the polar phonons' energy from each band edge, and α is the Fröhlich coupling. The model leaves out short-range forces, which can trap a carrier whatever its α.", "Here k is in the reciprocal vectors of the cell that is given.", "The remaining notes are on the crystal's structure and ground state.", "Without spin–orbit coupling, a narrow gap in r²SCAN+rVV10 of a compound of Sb, Te, Hg or Tl can be too wide as well as too narrow."], "caution": "Some of these results are doubtful; see the notes after them.", "structure": {"cell": {"a": 16.084, "b": 4.196, "c": 7.754, "beta": 110.34}, "sites": [["La", "4i", 0.2117, 0, 0.155], ["La", "4i", 0.4591, 0, 0.2396], ["N", "4i", 0.3265, 0, 0.0234], ["Te", "4i", 0.1318, 0, 0.5354], ["Se", "2a", 0, 0, 0]], "relaxed_in": "r²SCAN+rVV10", "starting_structure": "a calculated one from the Alexandria database"}, "values": {"electron_frohlich_coupling": null, "electron_polaron_binding_meV": null, "electron_polaron_mass_m_e": null, "hole_frohlich_coupling": 1.52, "hole_polaron_binding_meV": 50, "hole_polaron_mass_m_e": 0.86, "mean_longitudinal_polar_phonon_meV": 32}, "ground_state": {"method": "r²SCAN+rVV10", "program": "dft", "energy_above_hull_meV_per_atom": 5, "magnetic_order": "none"}, "notes_on_the_results": {"notes": ["ε∞ is 7.67 and ε₀ is 20.2, and 1/ε∞ − 1/ε₀, as a mean over directions, is 0.0805. The longitudinal polar modes that screen most lie between 12 and 68 meV. One mean stands for them only roughly.", "Electrons, at Γ: the conductivity mass is 0.73, and α uses ⟨√m⟩² = 0.94. Summed over the polar modes, α is 1.67, and with a mean phonon of 33 meV the length √(ħ/2mω) is 11.2 Å. The polaron is bound by 55.8 meV, and its mass is 1.1. With the band's anisotropy, the coupling is taken to add to the polaron's mass as α = 2.05 would in a round band. By direction and band, the masses run from about 0.38 to 3.8 or more, so one mass stands for them only roughly. None of these numbers for the electrons counts as a value, since in r²SCAN+rVV10 another valley at the zone-boundary point k = (1, 0, 0), or a flat stretch of the band, lies within 0.05 eV of their edge, and the model leaves that out.", "Holes, at Γ: the conductivity mass is 0.58, and α uses ⟨√m⟩² = 0.75. Summed over the polar modes, α is 1.52, and with a mean phonon of 32 meV the length √(ħ/2mω) is 12.5 Å. The polaron is bound by 50.1 meV, and its mass is 0.86. With the band's anisotropy, the coupling is taken to add to the polaron's mass as α = 2.07 would in a round band. By direction and band, the masses run from about 0.26 to 4.1 or more, so one mass stands for them only roughly. Another valley at a point near k = (0.32, 0, 0.37), 0.14 eV further from the gap, is left out.", "With so narrow a calculated gap, ε∞ and a light band's mass can be far off, and the polarons' values with them."]}, "run_times": {"this_property": ["r²SCAN+rVV10 finite-difference Γ-point phonons with their ground state (9 atoms, 96 k-points): 2.1 min on 16 vCPUs (Intel Xeon).", "r²SCAN DFPT permittivity and Born charges with their ground state (9 atoms, 96 k-points, further k-points of its own for the field's response): 50 s on 16 vCPUs (AMD EPYC).", "r²SCAN+rVV10 single point with band energies (9 atoms, 96 k-points, bands at 105 k-points): 14 s on 16 vCPUs (Intel Xeon).", "r²SCAN+rVV10 single point with band energies, 6 runs (9 atoms, 96 k-points): from 22 s (bands at 5 k-points) to 29 s (bands at 21 k-points) on 4 vCPUs (Intel Xeon), summing to 2.5 min.", "Together these used 61 vCPU-minutes."]}}